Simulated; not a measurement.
{"formula": "LaYAl2", "space_group": "Fm-3m", "property": "optical response and colour of a metal", "method": {"name": "r²SCAN", "program": "dft", "known_error": "In our tests on 21 metals, its reflectance near 633 nm missed the measured one by 4 percentage points in the median, but by 19 to 28 in copper, TiN and AuAl₂, and in an earlier test by 38 in VN."}, "notes": ["The spectrum is that of independent particles, without local fields or spin–orbit coupling. The free electrons' damping isn't calculated, but taken as 0.1 eV. The transitions between bands are smeared by 0.1 eV, and their lifetimes, which would smooth peaks and dips, are left out.", "A reflectance is a flat surface's at normal incidence, and the colour is that of its mirror reflection in daylight. They and ε are means over polarisations. The film is free-standing and has that mean ε, and the sunlight is AM1.5G. The sphere is far smaller than the wavelength, and a value for a range is a mean over photon energy. The dip is the lowest clear local minimum from 390 to 750 nm, and its place is only rough.", "r²SCAN misplaces the f levels of La, so the transitions from or to them are unreliable.", "The lowest plasmon is taken as the first energy at which ε₁ rises through zero with an ε₂ under 2, or under 5 if that zero is sharp. The strongest peak of energy loss can lie far higher. Over 8 eV ε₁ often grazes zero, so the plasmon can be many eV wide, and another zero could have counted. Its energy hasn't been tested against measurement."], "values": {"unscreened_plasma_energy_of_free_electrons_eV": 3.57, "lowest_plasmon_eV": 12.85, "interband_onset_eV": null, "reflectance_percent": {"450 nm": 62, "550 nm": 60, "633 nm": 63, "650 nm": 64}, "permittivity_at_633_nm": {"ε1": -5.9, "ε2": 29}, "dip_in_reflectance": {"wavelength_nm": 520, "reflectance_percent": 59}, "interband_ε2": {"0.5 eV": 4.6, "0.75 eV": 15, "1 eV": 29, "1.25 eV": 36, "1.5 eV": 47, "2 eV": 28, "3 eV": 14, "5 eV": 2.9}, "plasmonic_quality_−ε1/ε2_at_633_nm": 0.2, "colour_CIELAB": {"L*": 82, "a*": 3, "b*": -1, "C*": 3}, "sunlight_absorbed_by_an_opaque_piece_percent": 39, "daylight_through_a_10_nm_film_percent": 18, "absorption_of_a_small_sphere_in_water_um2_per_um3": {"400 to 700 nm": 12, "700 to 1350 nm": 2.8}, "mean_interband_ε2_from_800_to_2500_nm": 27}, "structure": {"cell": {"a": 7.415}, "sites": [["La", "4a", 0, 0, 0], ["Y", "4b", 0.5, 0.5, 0.5], ["Al", "8c", 0.25, 0.25, 0.25]], "relaxed_in": "r²SCAN", "starting_structure": "a calculated one from the Alexandria database"}, "ground_state": {"method": "r²SCAN", "program": "dft", "energy_above_hull_meV_per_atom": 68, "magnetic_order": "none"}, "notes_on_the_results": {"notes": ["The mean ε₁ first rises through zero at 0.55 eV, but with an ε₂ of 13 that is too damped to count as a plasmon. The lowest zero that is sharp, or has little loss, is the plasmon at 12.85 eV.", "Up to 8 eV, the mean ε₂ of the transitions between bands has local peaks of 49 at 1.6 eV and 7.8 at 6.4 eV. It is already over 1 at 0.3 eV, the lowest energy that is looked at, so no onset is given. A clear window, in which it stays under 1 just above the plasmon, is looked for only where the plasmon lies under 5 eV.", "Between 0.5 and 5 eV, a small sphere of it in water absorbs with its most prominent peak at 4.79 eV, where its cross-section for each volume is 150 μm² per μm³ and ε is −2.8 + 3.2i. The sphere's plasmon needs ε₁ near −3.5 and a small ε₂."]}, "run_times": {"this_property": ["r²SCAN single point with independent-particle optics (4 atoms, 9×9×9 k-mesh, 61 bands, k·p interpolation between the k-points): 30 s on 4 vCPUs (Intel Xeon)."]}}